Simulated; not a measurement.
{"formula": "Fe3Ni6Al", "space_group": "P2_1/m", "property": "Bader charges", "method": {"name": "r²SCAN, with Bader's analysis of the density", "program": "our DFT code", "known_error": "In our tests on over 100 crystals, our DFT code's and VASP's mean charges of an element differed by 0.01 e in the median, and by about 0.3 e at most, in perchlorates, where our DFT code's match a calculation with all the electrons."}, "notes": ["Sites are numbered by element in the order of the structure's list, and are given only where an element's atoms differ by 0.05 e or more.", "A Bader charge is not an oxidation state: in a salt it's usually smaller, and in an alloy it also counts how the atoms share the space.", "Our own script averages the atoms' charges, and gives any maximum of the density on a bond between two like atoms of a non-metal or metalloid to those atoms.", "Electrons between the atoms, as in an electride, count as an atom's unless the density has a maximum there.", "The remaining notes are on the crystal's structure and ground state.", "r²SCAN puts the magnetic metals Cr, Fe and Co too low in energy beside many of their compounds, so one that has been made can seem unstable, most of all where that element is among its competing phases.", "r²SCAN can give a metal moments that are too large, or that the real one lacks, and can choose the wrong order."], "values": {"mean_charges_e": {"Fe": 0.37, "Ni": -0.51, "Al": 1.94}, "charges_of_unlike_sites_e": {"Fe1": 0.35, "Fe2": 0.43, "Fe3": 0.34, "Ni1": -0.42, "Ni2": -0.79, "Ni3": -0.4, "Ni4": -0.4, "Ni5": -0.76, "Ni6": -0.28}, "mean_basin_volumes_Å3": {"Fe": 10.6, "Ni": 12.4, "Al": 5.4}}, "structure": {"cell": {"a": 7.837, "b": 3.576, "c": 7.968, "beta": 91.05}, "sites": [["Fe", "2e", 0.0555, 0.25, 0.4013], ["Fe", "2e", 0.2495, 0.25, 0.9985], ["Fe", "2e", 0.8468, 0.25, 0.7943], ["Ni", "2e", 0.1446, 0.25, 0.7028], ["Ni", "2e", 0.3578, 0.25, 0.3023], ["Ni", "2e", 0.5505, 0.25, 0.9027], ["Ni", "2e", 0.6564, 0.25, 0.1907], ["Ni", "2e", 0.7454, 0.25, 0.4934], ["Ni", "2e", 0.9516, 0.25, 0.0999], ["Al", "2e", 0.4426, 0.25, 0.6143]], "relaxed_in": "r²SCAN", "starting_structure": "a calculated one from the Alexandria database"}, "ground_state": {"method": "r²SCAN", "program": "our DFT code", "energy_above_hull_meV_per_atom": 30, "magnetic_order": "ferromagnetic"}, "run_times": {"this_property": ["Our DFT code, r²SCAN single point with Bader charges (20 atoms, 400 k-points, spin-polarised): 2.8 min on 16 vCPUs (Intel Xeon)."]}}